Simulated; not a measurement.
{"formula": "MoPdAu", "space_group": "I4mm", "property": "optical response and colour of a metal", "method": {"name": "r²SCAN", "program": "dft", "known_error": "In our tests on 21 metals, its reflectance near 633 nm missed the measured one by 4 percentage points in the median, but by 19 to 28 in copper, TiN and AuAl₂, and in an earlier test by 38 in VN."}, "notes": ["The spectrum is that of independent particles, without local fields or spin–orbit coupling. The free electrons' damping isn't calculated, but taken as 0.1 eV. The transitions between bands are smeared by 0.1 eV, and their lifetimes, which would smooth peaks and dips, are left out.", "A reflectance is a flat surface's at normal incidence, and the colour is that of its mirror reflection in daylight. They and ε are means over polarisations. The film is free-standing and has that mean ε, and the sunlight is AM1.5G. The sphere is far smaller than the wavelength, and a value for a range is a mean over photon energy. The dip is the lowest clear local minimum from 390 to 750 nm, and its place is only rough.", "r²SCAN puts the filled d bands of Au too high, so any transitions from them begin too low, in a true metal by some tenths of an eV.", "The lowest plasmon is taken as the first energy at which ε₁ rises through zero with an ε₂ under 2, or under 5 if that zero is sharp. The strongest peak of energy loss can lie far higher. Over 8 eV ε₁ often grazes zero, so the plasmon can be many eV wide, and another zero could have counted. Its energy hasn't been tested against measurement."], "values": {"unscreened_plasma_energy_of_free_electrons_eV": 6.25, "least_unscreened_plasma_energy_over_polarisations_eV": 5.71, "polarisation_of_plasmon_and_onset": "across c", "lowest_plasmon_eV": 11.36, "interband_onset_eV": null, "reflectance_percent": {"450 nm": 57, "550 nm": 55, "633 nm": 65, "650 nm": 66}, "permittivity_at_633_nm": {"ε1": -10, "ε2": 19}, "dip_in_reflectance": {"wavelength_nm": 510, "reflectance_percent": 51}, "interband_ε2": {"0.5 eV": 96, "0.75 eV": 75, "1 eV": 48, "1.25 eV": 44, "1.5 eV": 24, "2 eV": 17, "3 eV": 16, "5 eV": 8.5}, "plasmonic_quality_−ε1/ε2_at_633_nm": 0.56, "colour_CIELAB": {"L*": 80, "a*": 8, "b*": 1, "C*": 8}, "sunlight_absorbed_by_an_opaque_piece_percent": 31, "daylight_through_a_10_nm_film_percent": 25, "width_of_hyperbolic_range_eV": 0.0, "absorption_of_a_small_sphere_in_water_um2_per_um3": {"400 to 700 nm": 14, "700 to 1350 nm": 3.3}, "mean_interband_ε2_from_800_to_2500_nm": 56}, "structure": {"cell": {"a": 2.789, "c": 12.161}, "sites": [["Mo", "2a", 0, 0, 0], ["Pd", "2a", 0, 0, 0.3464], ["Au", "2a", 0, 0, 0.6703]], "relaxed_in": "r²SCAN", "starting_structure": "a calculated one from the Alexandria database"}, "ground_state": {"method": "r²SCAN", "program": "dft", "energy_above_hull_meV_per_atom": 113, "magnetic_order": "none"}, "notes_on_the_results": {"notes": ["The free electrons' plasma energy is 6.25 eV (6.5 across c and 5.7 along c). The plasmon is given for light polarised across c, where the crystal conducts best. With the transitions between bands, the lowest plasmon lies at 11.36 eV, where that polarisation's ε₁ rises through zero and ε₂, with the free electrons' part, is 1.9.", "Up to 8 eV, the mean ε₂ of the transitions between bands has a local peak of 21 at 2.7 eV. For light polarised across c, the ε₂ of the transitions between bands is already over 1 at 0.3 eV, the lowest energy that is looked at, so no onset is given. A clear window, in which it stays under 1 just above the plasmon, is looked for only where the plasmon lies under 5 eV.", "At 633 nm, depending on the polarisation, it reflects 66% across c and 64% along c, a contrast of 2 points.", "Between 0.5 and 5 eV, a small sphere of it in water absorbs with its most prominent peak at 2.32 eV, where its cross-section for each volume is 16 μm² per μm³ and ε is 0.95 + 12i for the polarisation that absorbs most. By 5 eV that cross-section has risen further, to 58. The sphere's plasmon needs ε₁ near −3.5 and a small ε₂.", "From 2.29 eV to 3.39 eV, ε₁ is negative for one polarisation and positive for another. But to count as hyperbolic it has to be larger in size than ε₂ in both, and no such range is 0.05 eV wide. Within that stretch it comes nearest at 2.39 eV, where ε is −3.7 + 17i across c and 2.6 + 12i along c."]}, "run_times": {"this_property": ["r²SCAN single point with independent-particle optics (3 atoms, 1,600 k-points, 53 bands, k·p interpolation between the k-points): 56 s on 4 vCPUs (Intel Xeon)."]}}